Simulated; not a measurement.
{"formula": "Ag2GeTeS2", "space_group": "Imm2", "property": "point defect", "of": {"defect": "S vacancy"}, "method": {"name": "r²SCAN+rVV10 supercell at one k-point, searched from several starting structures in PBEsol, corrected for its size, and set against HSE06's band edges", "program": "VASP 6.6.1, with our DFT code for the band edges and the permittivity, and pydefect 0.10.1 for the correction", "known_error": "Seven anion vacancies' levels were 0.6 eV from measured ones on average; formation energies were 0.5 eV off for Schottky and Frenkel pairs, nearly all in halides, and a like calculation of neutral oxygen vacancies was 0.8 eV off."}, "notes": ["The remaining notes are on the crystal's structure and ground state.", "r²SCAN+rVV10 puts Cu's and Ag's filled d levels too high, so such a compound's gap is typically 0.6 to 1.1 eV too narrow, and can close."], "caution": "Some of these results are doubtful; see the notes after them.", "values": {"host_band_gap_eV": 0.98, "stable_charges": [0], "further_charges_may_be_stable": true, "transition_levels": [], "formation_energy_with_fermi_level_at_valence_band_top_eV": {"0": 1.01}, "formation_energy_with_fermi_level_in_mid_gap_eV": 1.01, "growth_for_these_energies": {"favours_the_defect": "most", "chemical_potentials_from_elements_at_0_K_eV": {"S": -0.6}, "in_equilibrium_with": ["the phases into which the crystal would decompose, in its place", "elemental Ge", "solid GeS₂ from the Materials Project"]}, "opposite_growth": {"chemical_potentials_from_elements_at_0_K_eV": {"S": -0.32}, "in_equilibrium_with": ["the phases into which the crystal would decompose, in its place", "elemental Te", "solid Ag₂Te from the Materials Project", "solid GeS₂ from the Materials Project", "solid Ag₂GeS₃ from our own calculations"], "adds_to_formation_energy_eV": 0.28}}, "structure": {"cell": {"a": 4.113, "b": 11.938, "c": 6.065}, "sites": [["Ag", "4d", 0, 0.3204, 0], ["Ge", "2a", 0, 0, 0.0779], ["Te", "2b", 0, 0.5, 0.3006], ["S", "4d", 0, 0.1577, 0.2643]], "relaxed_in": "r²SCAN+rVV10", "starting_structure": "a calculated one, made by putting other elements into a structure from the Materials Project or the Crystallography Open Database and relaxing it with the learned potential PET-OMat"}, "ground_state": {"method": "r²SCAN+rVV10", "program": "our DFT code", "energy_above_hull_meV_per_atom": 37, "magnetic_order": "none"}, "notes_on_the_results": {"notes": ["Charges from +2 to 0 were calculated, in a supercell of 48 atoms whose images lie 10.2 Å apart. There, at one mean-value k-point, away from Γ, VASP relaxed six defect structures with PBEsol, and then, with r²SCAN+rVV10, the best at each charge that the defect held. A relaxation stops, often at its first step in the second functional, once it is predicted to gain under 4 meV more in the first or 8 meV in the second, and that gain is counted. One that runs out of steps may have up to 50 meV left. The size correction (after Kumagai and Oba) uses a static permittivity of 9.9 to 12.3 by axis, from our DFT code's perturbation theory with r²SCAN. That functional gives this crystal a direct gap of only 0.42 eV, so the permittivity is a rough one, from a coarse k-mesh that avoids the points of high symmetry.", "Aligned by the mean electrostatic potential, HSE06's valence-band top lies 0.39 eV below r²SCAN+rVV10's, and its conduction-band bottom 0.20 eV above r²SCAN+rVV10's, whose gap is 0.39 eV with the supercell's settings. These values leave out spin–orbit coupling, which hardly changes the ground state's gap. Unless it is said below, a deep level stays put while those edges move, so its depth changes by that edge's shift.", "The defect is neutral at every Fermi level, with no level in the gap.", "At a charge of 0, its nearest Ge (at first 2.20 Å away) moves about 0.5 Å inwards, and its 3 nearest Ag (at first 2.52 Å away) move about 0.5 Å outwards.", "These energies put the crystal 37 meV per atom above its competing phases of other formulas, so it is taken as level with them, which narrows the chemical potentials' range or fixes them.", "No run was made at a negative charge, since the search stops where PBEsol shows no level of the defect's own for more electrons, so such a state isn't ruled out."]}, "run_times": {"this_property": ["Our DFT code, r²SCAN single point, 2 runs (6 atoms): 9 s (64 k-points) and 15 s (240 k-points) on 4 vCPUs (AMD EPYC).", "Our DFT code, r²SCAN single point with band energies, 2 runs (6 atoms, 144 k-points): 9 s (bands at 4 k-points) and 29 s (bands at 162 k-points) on 4 vCPUs (AMD EPYC).", "Our DFT code, HSE06 single point with band energies (6 atoms, 135 k-points, bands at 1 k-point): 70 s on 16 vCPUs (AMD EPYC).", "Our DFT code, HSE06 single point (6 atoms, 135 k-points): 60 s on 16 vCPUs (AMD EPYC).", "Our DFT code, r²SCAN single point with band energies (6 atoms, 135 k-points, bands at 4 k-points): 11 s on 4 vCPUs (Intel Xeon 6975P-C).", "Our DFT code, r²SCAN DFPT permittivity and Born charges with their ground state (6 atoms, 48 k-points): 1.7 min on 4 vCPUs (AMD EPYC).", "Our DFT code, r²SCAN DFPT Γ-point phonons with their ground state (6 atoms, 48 k-points): 5.9 min on 4 vCPUs (AMD EPYC 9R45).", "pydefect, finite-size charge corrections, 3 runs: 2 s each on 4 vCPUs (AMD EPYC), summing to 6 s.", "Its runs, timed or not, include those on the perfect crystal, and any on an element, but not those behind its hull of competing phases."]}}